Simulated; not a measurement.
{"formula": "Ba3U2P2O5", "space_group": "I4/mmm", "property": "relaxed structure and formation energy", "method": {"name": "r²SCAN", "program": "dft", "known_error": "On compounds of Pa to Cm in our tests, with or without rVV10, it missed over 50 measured formation enthalpies by 0.07 to 0.08 eV per atom and 147 volumes by 2.2% on average. Its competing phases and elements may have used any of our builds. Put on one zero, their energies agreed within 0.13 meV per atom in nine of ten, but about one magnetic run in fifty ended in another state."}, "notes": ["A learned potential took the relaxation's first steps, and DFT finished it. No distortion of lower symmetry was looked for, except any that an order of spins or orbitals brings, so the crystal may be unstable against one.", "The values with spin–orbit coupling rest on a further run, with no atom moved and the spins started along c. All the others leave it out. With Pa to Cm we haven't tested the coupling's effect on the formation energy against measurement, and it can differ much between functionals and between programs.", "The hull is built from a list of measured and predicted phases of these elements, in the same method. Most of those were relaxed by a learned potential and then loosely by DFT, which in a few left the potential's cell as it was.", "In our tests the cohesive energies of Th to Cm missed by up to 1 eV per atom.", "A label such as Ba1 counts that element's sites, in the structure's order.", "The formation energy is relative to bcc Ba, α-U, black P (measured enthalpies usually start from red P or else from white P, which lies higher) and O₂ molecules.", "Our list of phases has no other structure of this formula, so none was compared.", "A partly filled 5f shell has several states in r²SCAN, and a calculation can end in one that is up to 0.1 eV per atom above the lowest, with another gap and another ranking of the magnetic orders.", "The moments on uranium are the spins alone, without the orbital moment, which opposes the spin and is usually as large or larger. The real moments on uranium, and their order, may be quite different, or they may vanish.", "Uranium has no stable isotope, so this crystal is radioactive.", "Its two gaps alone don't show whether spin–orbit coupling has inverted the bands.", "With spin–orbit coupling a gap in r²SCAN is usually too narrow, unless the bands are inverted, so it needn't be nearer the real one than the gap without.", "r²SCAN can choose the wrong magnetic order, or give one to a crystal that really has none."], "values": {"formation_energy_eV_per_atom": -2.736, "energy_above_hull_meV_per_atom": 38, "cohesive_energy_eV_per_atom": 5.9, "band_gap_eV": 0.82, "gap_is_direct": true, "least_direct_gap_eV": 0.82, "density_g_per_cm3": 6.73, "volume_Å3_per_atom": 21.17, "magnetic_order": "antiferromagnetic", "kind_of_order_is_decided_in_this_method": true, "net_moment_μB_per_formula_unit": 0.0, "formation_energy_with_spin_orbit_eV_per_atom": -2.756, "band_gap_with_spin_orbit_eV": 0.45, "dimensions_of_bonding": 3, "is_polar": false, "nearest_neighbours_Å": {"U–O": 2.16, "U–P": 2.62, "Ba–O": 2.97, "Ba–P": 3.15}, "neighbours": {"Ba1": "12 O (8 at 2.97 and 4 at 3.15 Å) [BaO₁₂ cuboctahedron]", "Ba2": "5 P (4 at 3.15 and 1 at 3.31 Å) and 4 O at 3.55 Å", "U": "5 O (1 at 2.16 and 4 at 2.23 Å) and 1 P at 2.62 Å [UO₅P octahedron, angles 85 to 95°]", "P": "1 U at 2.62 Å and 5 Ba (4 at 3.15 and 1 at 3.31 Å)", "O1": "2 U at 2.16 Å (180° apart) and 4 Ba at 3.15 Å", "O2": "2 U at 2.23 Å (170° apart) and 4 Ba (2 at 2.97 and 2 at 3.55 Å)"}, "shortest_distances_of_other_pairs_Å": {"Ba–U": 3.82}, "lowest_mixture_of_other_formulas": [{"formula": "Ba2U2O7", "space_group": "Imma", "share_of_atoms": 0.306, "formation_energy_eV_per_atom": -3.546, "structure_is_from": "the Materials Project"}, {"formula": "BaUPO2", "space_group": "Cmcm", "share_of_atoms": 0.278, "formation_energy_eV_per_atom": -2.728, "structure_is_by_analogy": true}, {"formula": "Ba5P4", "space_group": "Cmce", "share_of_atoms": 0.25, "formation_energy_eV_per_atom": -1.27, "structure_is_from": "the Materials Project"}, {"formula": "UO2", "space_group": "Cmce", "share_of_atoms": 0.167, "formation_energy_eV_per_atom": -3.691, "structure_is_from": "our own calculations"}], "energy_above_that_mixture_meV_per_atom": 38}, "structure": {"cell": {"a": 4.45, "c": 25.65}, "sites": [["Ba", "2a", 0, 0, 0], ["Ba", "4e", 0, 0, 0.1846], ["U", "4e", 0, 0, 0.4158], ["P", "4e", 0, 0, 0.3136], ["O", "2b", 0, 0, 0.5], ["O", "8g", 0, 0.5, 0.0768]], "relaxed_in": "r²SCAN", "before_relaxation": {"source": "a calculated one from the Alexandria database", "space_group": "I4/mmm", "cell": {"a": 4.463, "c": 25.974}, "sites": [["Ba", "2a", 0, 0, 0], ["Ba", "4e", 0, 0, 0.1864], ["U", "4e", 0, 0, 0.4161], ["P", "4e", 0, 0, 0.3144], ["O", "2b", 0, 0, 0.5], ["O", "8g", 0, 0.5, 0.0768]]}}, "notes_on_the_results": {"notes": ["Through its 12 O, Ba1 shares faces with 6 Ba and 8 U, and corners with 12 Ba. Through its 5 P and 4 O, Ba2 shares faces with 5 Ba and 4 U, edges with 4 Ba, and corners with 8 Ba and 1 U. Through its 1 P and 5 O, U shares faces with 8 Ba, and corners with 1 Ba and 5 U (U–O–U 170 to 180°).", "Its gap is called direct or indirect in the zone of the magnetic cell, which is twice as large as the crystal's primitive cell and folds its bands. r²SCAN puts the filled 5f levels of uranium too high and the empty ones too low, so the real gap may be much wider than r²SCAN's, as it was by 1.5 to 2 eV in our tests of three dioxides."]}, "run_times": {"relaxation_and_ground_state": ["The learned potential PET-OMat, first guess at the structure, which DFT may not use (12 atoms): 6 s on 4 vCPUs (AMD EPYC).", "r²SCAN single point, 10 runs: from 13 s (12 atoms, 100 k-points, light settings) to 64 s (24 atoms, 50 k-points, spin-polarised, light settings) on 4 vCPUs (Intel Xeon), summing to 5.7 min.", "r²SCAN single point, 5 runs (24 atoms, spin-polarised): from 17 s (64 k-points, light settings) to 30 s (72 k-points) on 16 vCPUs (Intel Xeon), summing to 1.8 min.", "r²SCAN relaxation (12 atoms, 100 k-points, spin-polarised, 7 steps): 87 s on 16 vCPUs (Intel Xeon).", "r²SCAN single point with band energies, 5 runs (24 atoms, spin-polarised): from 21 s (72 k-points, bands at 10 k-points) to 53 s (72 k-points, bands at 76 k-points) on 16 vCPUs (Intel Xeon), summing to 3.0 min.", "r²SCAN+SOC single point with band energies, 2 runs (24 atoms, 32 k-points): 45 s (bands at 11 k-points) and 1.7 min (with a search for the band edges over many further k-points) on 16 vCPUs (Intel Xeon).", "Together these used 2.7 vCPU-hours."]}}